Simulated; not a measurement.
{"formula": "Cs3NdHo2Se6", "space_group": "C2/m", "property": "refractive index and optical absorption", "method": {"name": "r²SCAN+rVV10 by independent particles, moved to HSE06's gap, without excitons, local fields, phonons or spin–orbit coupling", "program": "our DFT code", "known_error": "We have no test with 4f electrons held in the core, and in our tests on 54 other crystals with direct gaps over 1.2 eV, it missed the refractive index measured below the gap by 3% on average."}, "notes": ["The 4f electrons of Nd and Ho are held in the core, so every transition from or to them is missing, and the real crystal can absorb light below these onsets.", "The onsets share the error of HSE06's gap. In our tests on six semiconductors with 4f electrons in the core, HSE06's gap was narrower than the measured one, mostly an edge of absorption, by 0.35 eV on average and by up to 0.6.", "Coordinates of k are in the reciprocal axes of the conventional cell.", "The remaining notes are on the crystal's structure and ground state.", "Nd and Ho are calculated as trivalent, with their 4f electrons held in the core, so those moments and levels are left out. Their PAW files are pslibrary's, regenerated with an added f projector that was set by agreement with VASP.", "The gap in r²SCAN+rVV10 is usually too narrow, but the 4f levels that are left out, above all Pr's and Tb's, can really lie inside a wide gap, and make the real one narrower still."], "structure": {"cell": {"a": 7.342, "b": 12.72, "c": 8.669, "beta": 106.4}, "sites": [["Cs", "2a", 0, 0, 0], ["Cs", "4g", 0, 0.3359, 0], ["Nd", "2d", 0, 0.5, 0.5], ["Ho", "4h", 0, 0.1669, 0.5], ["Se", "4i", 0.2193, 0, 0.6872], ["Se", "8j", 0.2342, 0.3285, 0.6883]], "relaxed_in": "r²SCAN+rVV10", "starting_structure": "a calculated one from the Alexandria database"}, "values": {"refractive_index_at_long_wavelengths": 2.29, "electronic_permittivity": 5.22, "refractive_index_at_589_nm": 2.43, "refractive_index_at_589_nm_by_polarisation": {"perpendicular to the ab plane": 2.36, "along b": 2.47, "along a": 2.47}, "birefringence_at_long_wavelengths": 0.077, "birefringence_at_589_nm": 0.109, "abbe_number": 11, "onset_of_direct_absorption_at_1_per_μm_eV": 3.24, "onset_above_band_gap_eV": 0.68, "onset_of_direct_absorption_at_10_per_μm_eV": 3.34, "direct_absorption_at_589_nm_per_μm": 0, "efficiency_of_an_ideal_solar_cell_0.5_μm_thick_by_direct_absorption_percent": 2.1}, "ground_state": {"method": "r²SCAN+rVV10", "program": "our DFT code", "energy_above_hull_meV_per_atom": 6, "magnetic_order_without_4f_moments": "none"}, "notes_on_the_results": {"notes": ["Every transition is moved up by 0.52 eV, which makes the least direct gap 3.00 eV, as in HSE06. The band gap in HSE06 is 2.56 eV, and without phonons nothing is absorbed between the two.", "The transition across r²SCAN+rVV10's least direct gap, at a point near k = (0.5, 0.39, −0.5), is weak: its Kane energy 2|p|²/m is 0.02 eV, as a mean over polarisations. The first transition at that point whose mean Kane energy is 1 eV or more lies 0.30 eV higher.", "The polarisations' onsets lie close together: their spread, from where one reaches 1 per μm to where all do, is 0.01 eV.", "Up to 10 eV, the mean ε₂, smoothed by 0.1 eV, has peaks of 7.2 at 4.0 eV and 8.7 at 7.0 eV.", "Sunlight (AM1.5G) offers 5.5 mA/cm² above the band gap of 2.56 eV, of which a film 500 nm thick on a mirror, with no reflection at its front, absorbs 1.0 by direct transitions. With only the radiative loss of a perfect absorber with that gap, a film's efficiency would be 2.1%. With so indirect a gap a real film also absorbs with a phonon's help, as silicon does, and could be far more efficient."]}, "run_times": {"this_property": ["Our DFT code, HSE06 single point with band energies (12 atoms, 3×3×3 k-mesh, bands at 6 k-points): 3.2 min on 16 vCPUs (Intel Xeon).", "Our DFT code, r²SCAN+rVV10 single point with independent-particle optics (12 atoms, 48 k-points, 161 bands, k·p interpolation between the k-points): 58 s on 4 vCPUs (AMD EPYC).", "Our DFT code, r²SCAN+rVV10 single point with independent-particle optics (12 atoms, 48 k-points, 1 k-point for the optics, 39 empty bands): 23 s on 4 vCPUs (AMD EPYC).", "Together these used 57 vCPU-minutes."]}}